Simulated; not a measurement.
{"formula": "LaPdAgSi2", "space_group": "I-4m2", "property": "electric field gradients and quadrupole couplings", "method": {"name": "r²SCAN", "program": "our DFT code", "known_error": "In our tests on 74 crystals, 83 quadrupole couplings of various elements lay typically 10% from the measured ones, and within 25% four times in five, though small ones can be far off."}, "notes": ["The gradients are for atoms at rest. Vzz is the tensor's principal value of largest size. A coupling is the size of eQVzz/h, for the isotope's tabulated quadrupole moment Q (Stone, IAEA, INDC(NDS)-0833, 2021).", "The gradient at Pd is what is left of large parts that cancel. In our repeats of gradients over 0.3 × 10²¹ V/m² that passed our other checks, our DFT code's and VASP's sizes differed by over a quarter at 3 of 36 sites of Pd and 12 of 55 of Pt."], "caution": "Some of these results are doubtful; see the notes after them.", "structure": {"cell": {"a": 4.301, "c": 10.253}, "sites": [["La", "2a", 0, 0, 0], ["Pd", "2c", 0, 0.5, 0.25], ["Ag", "2d", 0, 0.5, 0.75], ["Si", "4e", 0, 0, 0.3845]], "relaxed_in": "r²SCAN", "starting_structure": "a calculated one from the Open Quantum Materials Database"}, "values": {"sites": {"La": {"Vzz_1e21_V_per_m2": 2.35, "asymmetry": 0.0, "Vzz_axis": "along c", "isotope": "139La", "quadrupole_coupling_size_MHz": 11.7, "highest_NQR_line_MHz": 2.51}, "Pd": {"Vzz_1e21_V_per_m2": -0.62, "asymmetry": 0.0, "isotope": "105Pd", "quadrupole_coupling_size_MHz": 9.93, "highest_NQR_line_MHz": 2.98}, "Ag": {"Vzz_1e21_V_per_m2": -0.43, "asymmetry": 0.0}, "Si": {"Vzz_1e21_V_per_m2": 1.04, "asymmetry": 0.18}}}, "ground_state": {"method": "r²SCAN", "program": "our DFT code", "energy_above_hull_meV_per_atom": 18, "magnetic_order": "none"}, "notes_on_the_results": {"notes": ["At Pd, Ag and Si, a coarser mesh of k-points may change the gradient by up to a quarter, or by 0.04 × 10²¹ V/m² where it is small."]}, "run_times": {"this_property": ["Our DFT code, r²SCAN single point with electric field gradients, 2 runs (5 atoms): 21 s (2,025 k-points) and 30 s (4,096 k-points) on 4 vCPUs (AMD EPYC)."]}}